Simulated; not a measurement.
{"film": "amorphous In–Ga–Zn oxide (In:Ga:Zn = 4:1:1)", "defect": "an oxygen vacancy", "method": "Plane-wave PAW DFT in VASP 6.6.1, with the potentials In_d, Ga_d_GW, Zn, O and H, at 450 eV, in a periodic amorphous cell of about 72 metal atoms, made self-consistent at the one k-point (¼, ¼, ¼). Each run begins with a rough one in PBEsol, which in a charged cell gives a BRMIX warning, as it starts from neutral atoms. Every run is a single point at a structure that r²SCAN relaxed in our DFT code, in a cell that a learned potential had quenched. A defect's structure is a minimum from a search about one site. It needn't be the lowest there, nor its charge the stable one. The cell has one defect for about 100 O, and a uniform background cancels any charge. Its O are matched to the perfect film's by the least movement, which also names any vacant site, and a distance from the defect is from the nearest of that site and its H. r²SCAN and LAK are meta-GGAs, and HSE06 is a screened hybrid. A shift is a core electron's binding energy, as XPS sees it, less its element's mean in the perfect cell. An initial-state shift has no hole, and is that of the depth of r²SCAN's 1s level, for the metals too. A shift with the hole comes from the cost in total energy of taking an electron from one atom's O 1s, In 3d, Ga 2p or Zn 2p shell and out of the cell, while the valence electrons relax, without spin, and the atoms and the other core electrons are held. That cost less the 1s level's depth is set against its mean over eight O, or two atoms of that metal, drawn at random from the perfect cell, and the difference is added to the initial-state shift. A defect's cell is aligned with the perfect one on the levels of the half of the atoms that lie furthest from the defect. The atoms described are any hydroxyl's O, the nearest metal to any H on metal and, where electrons are trapped, the nearby metal or pair of metals whose spheres gain most s electrons in r²SCAN. Beside an H, those must also match the metals that hold the electrons in our DFT code. If that leaves no O or no metal, the most changed one is added, which is that within 4 Å whose 1s level the defect moves most, up or down. In, Ga and Zn count as bonded to O within 2.65, 2.35 and 2.5 Å, and to H within 2.45, 2.2 and 2.25, and H to O within 1.3.", "film's_making": "The film is modelled by 7 cubic, periodic and stoichiometric cells of 174 atoms, with no surface and no hydrogen of their own. A learned potential cooled each from a melt, at 10 K/ps from 1,900 to 700 K, at no pressure. 1 more of this film's cells was dropped for beginning to crystallise. r²SCAN relaxed the cells to zero pressure, though a cube keeps a shear stress of about 1 GPa, and aged them: it put a vacancy (neutral, and +2) or a proton at each O, or a hydride beside each metal atom, relaxed, undid that and relaxed again, and kept any form that was over 0.04 eV lower with no O–O or metal–metal bond. A wider search can still find lower ones. A sputtered or ALD film isn't made so, and its structure may differ.", "known_errors": "An initial-state shift can have the wrong sign beside a defect: in our first 450 or so defects, r²SCAN's hole added 0.4 to 1.0 eV at a hydroxyl, and took 0.3 to 1.0 eV from a metal with trapped electrons, 0.2 ± 0.1 from a hydride's metal and 0.1 ± 0.2 from an O beside a vacancy. Beside a charged defect that was alone, with no free carriers, the shifts would be roughly 0.2 eV higher for each positive charge and lower for each negative one, which can be 100% of them, and that isn't added. The few drawn atoms leave the zero of the shifts with a hole unsure by about 0.04 eV, or 8% of a shift of 0.5 eV. In five defects' cells, a cutoff of 600 eV or four k-points moved r²SCAN's shifts by at most 0.01 eV, or 2% of their mean size. Between gases, such shifts were within about 5% of those of PySCF with all electrons, though each metal had only two or three gases. No larger cell was tried, and no second code has repeated a film.", "lab_check": "Against hydroxyls' measured O 1s shifts in eight crystalline hydroxides and oxyhydroxides, r²SCAN's were 14% (0.16 eV) off on average, mostly too small, which passes our bar of 25%. LAK's and HSE06's were 12% off. In amorphous InGaZnO₄, ZnGa₂O₄ and ZnAl₂O₄, seven separations of O 1s from a metal's line, less the same in that metal's own oxide, were 92% (0.23 eV) off in r²SCAN, which misses that bar, though the sources themselves scatter by 0.1 to 0.3 eV. The shifts of metal–metal bonds in GaSe and InSe had the right sign and were 33% too small, but are too few for a test. No shift at a vacancy or a hydride was checked.", "series": "XPS shifts: oxygen vacancies in amorphous In–Ga–Zn oxide (In:Ga:Zn = 4:1:1)", "cell": {"name": "cell 5, site 103", "atoms_with_no_defect": "In48 Ga12 Zn12 O102", "side_Å": 13.17, "film's_density_g/cm³": 6.37}, "charge": "+2", "metals_about_the_vacant_site_in_the_perfect_film": "In2Zn", "atoms_within_4_Å_of_the_defect_or_described_below,_by_their_numbers_in_this_cell,_xyz_in_Å": "the vacant site: 0.00 0.00 0.00; O 74: 1.49 0.33 0.19; Zn 71: 0.73 1.13 -1.37; In 23: 0.93 -1.70 -0.13; O 160: -0.49 -1.37 1.59; In 1: -2.11 -0.82 -0.02; O 94: -0.93 -2.05 -1.12; O 111: -2.39 0.82 1.34; O 144: -0.59 0.75 -2.78; O 87: -0.34 2.81 -0.97; O 92: 0.08 2.23 2.06; In 29: -0.92 0.50 2.90; In 47: -1.61 2.69 0.65; In 12: 2.19 1.63 1.84; O 168: 1.83 -1.90 -2.10; O 125: 2.41 2.16 -1.78; O 158: -3.41 -0.09 -1.43; O 72: 2.52 -2.83 0.56; O 110: 2.45 -0.22 3.05; In 41: -2.26 1.96 -2.60", "about_this_form": ["The perfect film here is a lower form of the cell, to which the search for this defect led, though the drawn atoms are the first form's."], "atoms": [{"line": "O 1s of atom 160", "is": "the most changed O within 4 Å", "neighbours_(and_how_many_O_each_metal_has)": "In at 2.18 Å (5 O), In at 2.26 Å (5 O), In at 2.31 Å (6 O), In at 2.35 Å (5 O)", "from_the_defect_Å": 2.15, "in_the_perfect_film": "Ga at 2.01 Å (6 O), In at 2.14 Å (5 O), In at 2.19 Å (6 O)", "moved_from_there_Å": 1.08, "initial-state_shift_in_r²SCAN_eV": 0.15, "of_which_the_change_from_the_perfect_film_eV": 0.36, "shift_with_the_hole_eV": {"r²SCAN": -0.19, "LAK": -0.16, "HSE06": -0.2}}, {"line": "Zn 2p of atom 71", "is": "the most changed metal within 4 Å", "neighbours": "O at 1.92, 1.97, 2.02 and 2.03 Å; nearest metal In at 2.91 Å", "from_the_defect_Å": 1.92, "in_the_perfect_film": "O at 1.89, 1.93, 2.01 and 2.05 Å; nearest metal In at 2.92 Å", "moved_from_there_Å": 0.1, "initial-state_shift_in_r²SCAN_eV": 0.25, "of_which_the_change_from_the_perfect_film_eV": 0.31, "shift_with_the_hole_eV": {"r²SCAN": 0.08, "LAK": 0.1, "HSE06": 0.09}}], "other_atoms_within_4_Å": {"columns": "the atom (and its neighbours), its distance from the defect in Å, its initial-state shift in r²SCAN, and the change in that from the perfect film, in eV", "rows": ["O 74 (In2Zn, was In2Ga) 1.54 -0.17 0.09", "In 23 (5 O, was 4 O) 1.95 0.05 -0.28", "In 1 (5 O) 2.27 0.05 0.26", "O 94 (In2Ga) 2.51 0.00 0.17", "O 111 (In4) 2.86 0.55 0.15", "O 144 (InGaZn) 2.94 0.38 0.08", "O 87 (In2Zn, was In3Zn) 2.99 0.04 0.12", "O 92 (In3Zn) 3.04 0.76 -0.17", "In 29 (6 O) 3.08 0.34 0.14", "In 47 (5 O) 3.20 0.49 -0.01", "In 12 (6 O, was 5 O) 3.29 0.50 0.05", "O 168 (In2Ga) 3.38 -0.10 -0.27", "O 125 (InGaZn) 3.70 0.20 0.21", "O 158 (In4, was In3) 3.70 -0.18 -0.06", "O 72 (In2Ga) 3.83 0.10 -0.29", "O 110 (In3Ga) 3.92 0.43 0.32", "In 41 (5 O) 3.96 0.14 -0.02"]}, "initial-state_shifts_in_r²SCAN_of_the_cell's_101_O": {"mean_change_from_the_perfect_film_of_the_12_within_4_Å_eV": 0.06, "greatest_eV": {"here": 0.83, "at_the_same_sites_in_the_perfect_film": 0.93}, "number_over_+0.8_eV": {"here": 1, "at_the_same_sites_in_the_perfect_film": 1}}, "rough_addition_to_the_shifts_beside_the_defect_if_it_were_alone,_with_no_background_or_free_carriers,_as_a_point_charge_in_the_film's_calculated_static_permittivity_eV": 0.36, "mean_seconds_for_one_hole_on_16_vCPUs,_with_the_last_two_starting_from_r²SCAN's_orbitals": {"the start in PBEsol": 228, "r²SCAN": 362, "LAK": 538, "HSE06": 2498}, "run_times": ["r²SCAN ground state, with core levels and field gradients, in VASP, 2 runs (173 to 174 atoms): 634 to 896 s each on 16 vCPUs (AMD EPYC, Intel Xeon).", "single points with a core hole in r²SCAN, then LAK, then HSE06, in VASP, 2 runs (173 atoms): 3,569 to 3,688 s each on 16 vCPUs (AMD EPYC).", "LAK ground state, with core levels and field gradients, in VASP (173 atoms): 708 s on 16 vCPUs (AMD EPYC).", "HSE06 ground state, with core levels and field gradients, in VASP (173 atoms): 3,008 s on 16 vCPUs (AMD EPYC)."]}